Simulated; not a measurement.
{"series": "Ions by the loss of CO from FeClₙ(CO), in the gas", "what_changes": "the number of Cl ligands, n", "about": "These values are gathered from the members' own records, and the series may have further members that aren't given here. A pair of members is compared in the methods that have both. The methods disagree on it if two put it in opposite orders, each by more than any stated margin, and it's otherwise too close to tell if one is within that margin. Signs are counted likewise. A percentage is null where the mean size is within the margin. Agreement between methods doesn't show that they're right.", "quantities": [{"quantity": "the threshold at 0 K of dissociative ionisation, in eV", "methods_and_checks": ["A threshold is the least energy that an electron has to bring for the parts at rest, with no barrier or resonance calculated, and a negative one means that the step gives out energy. Single points in PySCF, in a triple-zeta basis with diffuse functions (quadruple zeta for CCSD(T)), on ωB97X-D3(BJ) structures, with a shared spin–orbit shift and, unless the value is vertical, zero-point energy. A member may never have been made. Each ion has the lowest form that any start reached. Other isomers weren't searched for, and may lie lower. The check that follows covers only the members that are marked as within it. On 16 measured thresholds of dissociative ionisation (of halomethanes, three hydrides and three carbonyls), ωB97M-V is off by a mean of 0.25 eV (2.1%), which passes the limit of 3% that was set beforehand, as do its trends."], "members": [{"member": "e⁻ + Fe(CO) → Fe⁺ + CO + 2 e⁻", "note": "The methods disagree on the spin of Fe(CO): in CCSD(T) the triplet, at the anion's structure, is 0.06 eV below the relaxed quintet that is given, in electronic energy. The methods disagree on the spin of Fe(CO): the triplet is lower in ωB97M-V, by up to 0.18 eV. The relaxed Fe(CO) is taken as the quintet in every method. The methods disagree on the spin of Fe⁺: the quartet is lower in ωB97M-V, by up to 0.13 eV. The relaxed Fe⁺ is taken as the sextet in every method. Its own record has more doubts.", "ωB97M-V": 7.97, "PBE0-D3(BJ)": 8.22, "r²SCAN-D4": 8.9, "B2GP-PLYP-D3(BJ)": 8.11, "CCSD(T)": 7.96}, {"member": "e⁻ + FeCl(CO) → FeCl⁺ + CO + 2 e⁻", "note": "In the reference determinant of B2GP-PLYP-D3(BJ), FeCl(CO) is a mixture of spins (⟨S²⟩ is 4.22, against 3.75 for a pure quartet), which makes B2GP-PLYP-D3(BJ) less sure.", "ωB97M-V": 9.37, "PBE0-D3(BJ)": 9.66, "r²SCAN-D4": 10.1, "B2GP-PLYP-D3(BJ)": 9.3, "CCSD(T)": 9.57}, {"member": "e⁻ + FeCl2(CO) → FeCl2⁺ + CO + 2 e⁻", "ωB97M-V": 10.85, "PBE0-D3(BJ)": 10.63, "r²SCAN-D4": 10.36, "B2GP-PLYP-D3(BJ)": 10.79, "CCSD(T)": 10.62}], "agreement": {"margin": 0.05, "all methods": {"on_each_member's_sign": {"agree": 3, "disagree": 0}, "on_each_pair's_order": {"agree": 3, "disagree": 0}}, "PBE0-D3(BJ) against ωB97M-V": {"on_each_member's_sign": {"agree": 3, "disagree": 0}, "on_each_pair's_order": {"agree": 3, "disagree": 0}, "mean_difference": 0.107, "mean_absolute_difference_as_percent_of_the_mean_size": 2.7, "mean_absolute_difference_in_changes_between_members_as_percent_of_their_mean_size": 17.7}, "r²SCAN-D4 against ωB97M-V": {"on_each_member's_sign": {"agree": 3, "disagree": 0}, "on_each_pair's_order": {"agree": 3, "disagree": 0}, "mean_difference": 0.39, "mean_absolute_difference_as_percent_of_the_mean_size": 7.6, "mean_absolute_difference_in_changes_between_members_as_percent_of_their_mean_size": 49.3}, "B2GP-PLYP-D3(BJ) against ωB97M-V": {"on_each_member's_sign": {"agree": 3, "disagree": 0}, "on_each_pair's_order": {"agree": 3, "disagree": 0}, "mean_difference": 0.00333, "mean_absolute_difference_as_percent_of_the_mean_size": 1.0, "mean_absolute_difference_in_changes_between_members_as_percent_of_their_mean_size": 7.3}, "CCSD(T) against ωB97M-V": {"on_each_member's_sign": {"agree": 3, "disagree": 0}, "on_each_pair's_order": {"agree": 3, "disagree": 0}, "mean_difference": -0.0133, "mean_absolute_difference_as_percent_of_the_mean_size": 1.6, "mean_absolute_difference_in_changes_between_members_as_percent_of_their_mean_size": 14.9}}}, {"quantity": "the threshold at 0 K of dissociative attachment, with the electron on what remains, in eV", "methods_and_checks": ["A threshold is the least energy that an electron has to bring for the parts at rest, with no barrier or resonance calculated, and a negative one means that the step gives out energy. Single points in PySCF, in a triple-zeta basis with diffuse functions (quadruple zeta for CCSD(T)), on ωB97X-D3(BJ) structures, with a shared spin–orbit shift and, unless the value is vertical, zero-point energy. A member may never have been made. Each ion has the lowest form that any start reached. Other isomers weren't searched for, and may lie lower. Thresholds of attachment aren't checked against measurements."], "members": [{"member": "e⁻ + Fe(CO) → Fe⁻ + CO", "note": "The methods disagree on the spin of Fe(CO): in CCSD(T) the triplet, at the anion's structure, is 0.06 eV below the relaxed quintet that is given, in electronic energy. The methods disagree on the spin of Fe(CO): the triplet is lower in ωB97M-V, by up to 0.18 eV. The relaxed Fe(CO) is taken as the quintet in every method. ωB97M-V is 0.36 eV from CCSD(T) for this value, so the main value is unsure.", "ωB97M-V": -0.21, "PBE0-D3(BJ)": 0.32, "r²SCAN-D4": 0.7, "B2GP-PLYP-D3(BJ)": 0.25, "CCSD(T)": 0.15}, {"member": "e⁻ + FeCl(CO) → FeCl⁻ + CO", "note": "In the reference determinant of B2GP-PLYP-D3(BJ), FeCl(CO) is a mixture of spins (⟨S²⟩ is 4.22, against 3.75 for a pure quartet), which makes B2GP-PLYP-D3(BJ) less sure.", "ωB97M-V": -0.21, "PBE0-D3(BJ)": 0.17, "r²SCAN-D4": 0.46, "B2GP-PLYP-D3(BJ)": -0.18, "CCSD(T)": -0.08}, {"member": "e⁻ + FeCl2(CO) → FeCl2⁻ + CO", "note": "In the reference determinant of B2GP-PLYP-D3(BJ), FeCl2⁻ is a mixture of spins (⟨S²⟩ is 4.17, against 3.75 for a pure quartet), which makes B2GP-PLYP-D3(BJ) less sure.", "ωB97M-V": -1.65, "PBE0-D3(BJ)": -1.34, "r²SCAN-D4": -1.32, "B2GP-PLYP-D3(BJ)": -1.42, "CCSD(T)": -1.44}], "agreement": {"margin": 0.05, "all methods": {"on_each_member's_sign": {"agree": 1, "disagree": 2}, "on_each_pair's_order": {"agree": 2, "disagree": 0, "too_close_to_tell": 1}}, "PBE0-D3(BJ) against ωB97M-V": {"on_each_member's_sign": {"agree": 1, "disagree": 2}, "on_each_pair's_order": {"agree": 2, "disagree": 0, "too_close_to_tell": 1}, "mean_difference": 0.407, "mean_absolute_difference_as_percent_of_the_mean_size": 58.9, "mean_absolute_difference_in_changes_between_members_as_percent_of_their_mean_size": 15.3}, "r²SCAN-D4 against ωB97M-V": {"on_each_member's_sign": {"agree": 1, "disagree": 2}, "on_each_pair's_order": {"agree": 2, "disagree": 0, "too_close_to_tell": 1}, "mean_difference": 0.637, "mean_absolute_difference_as_percent_of_the_mean_size": 92.3, "mean_absolute_difference_in_changes_between_members_as_percent_of_their_mean_size": 40.3}, "B2GP-PLYP-D3(BJ) against ωB97M-V": {"on_each_member's_sign": {"agree": 2, "disagree": 1}, "on_each_pair's_order": {"agree": 2, "disagree": 0, "too_close_to_tell": 1}, "mean_difference": 0.24, "mean_absolute_difference_as_percent_of_the_mean_size": 34.8, "mean_absolute_difference_in_changes_between_members_as_percent_of_their_mean_size": 29.9}, "CCSD(T) against ωB97M-V": {"on_each_member's_sign": {"agree": 2, "disagree": 1}, "on_each_pair's_order": {"agree": 2, "disagree": 0, "too_close_to_tell": 1}, "mean_difference": 0.233, "mean_absolute_difference_as_percent_of_the_mean_size": 33.8, "mean_absolute_difference_in_changes_between_members_as_percent_of_their_mean_size": 16.0}}}]}